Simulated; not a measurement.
{"formula": "BeO", "space_group": "P6_3mc", "property": "relaxed structure and ground state", "method": {"name": "revPBE", "program": "dft", "in_general": "The crystal is relaxed with density functional theory in a plane-wave PAW code, using revPBE, a GGA functional, with spin. DFT starts from a learned potential's guess (PET-MAD or PET-OMat) where that lies near the starting structure, and from the starting structure too where the guess goes far. A few collinear magnetic orders are tried wherever a moment survives, and the relaxation keeps the starting symmetry unless such an order lowers it. All this is at 0 K, for perfectly ordered crystals, without zero-point energy, spin–orbit coupling, a Hubbard U or long-range dispersion forces."}, "structure": {"cell": {"a": 2.729, "c": 4.431}, "sites": [["Be", "2b", "1/3", "2/3", 0], ["O", "2b", "1/3", "2/3", 0.3779]], "relaxed_in": "revPBE", "starting_structure": "a measured one from the Crystallography Open Database", "before_relaxation": {"space_group": "P6_3mc", "cell": {"a": 2.698, "c": 4.38}, "sites": [["Be", "2b", "1/3", "2/3", 0], ["O", "2b", "1/3", "2/3", 0.378]]}}, "values": {"volume_Å3_per_atom": 7.15, "density_g_per_cm3": 2.91, "formation_energy_eV_per_atom": -2.588, "band_gap_eV": 7.32, "least_direct_gap_eV": 7.32, "magnetic_order": "none"}, "measured": ["Measured at an unlisted temperature: a = 2.698 Å and c = 4.380 Å (Wyckoff, Crystal Structures, volume 1, 1963; COD 9008861). The relaxed volume is 3.5% larger. In the measured cell, the relaxed fractional coordinates put every atom within 0.01 Å of its measured place."], "notes_on_the_results": {"notes": ["Relaxed BeO: space group P6_3mc, 4 atoms in the primitive cell, 7.15 Å³ per atom, 2.91 g/cm³", "Neighbours: Be has 4 O at 1.67 Å [BeO₄ tetrahedron]. O has 4 Be at 1.67 Å. The shortest Be–Be distance is 2.72 Å.", "Formation energy: −2.588 eV per atom, from hcp Be (space group P6_3/mmc) and O₂ molecules.", "Magnetism: no moments survive from a start with parallel spins.", "Band gap (revPBE): 7.32 eV, direct, at Γ."]}, "run_times": {"this_calculation": ["revPBE single point, 2 runs (4 atoms): 1 s (1,764 k-points) and 2 s (486 k-points, spin-polarised) on 4 vCPUs (Intel Xeon).", "revPBE relaxation (4 atoms, 486 k-points, 6 steps): 3 s on 4 vCPUs (Intel Xeon).", "revPBE single point with band energies, 2 runs (4 atoms, 405 k-points): 1 s (bands at 3 k-points) and 2 s (bands at 174 k-points) on 4 vCPUs (Intel Xeon).", "Together these used 36 vCPU-seconds."]}}